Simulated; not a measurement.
{"material": "amorphous Sc₀.₉Ta₀.₁O₁.₃₇N₀.₁₅ on monolayer WSe₂", "family": "amorphous insulators on monolayer channels", "design": {"channel": "WSe2", "host": "Sc", "guest": "Ta", "share": 0.1, "nitrogen": 0.1}, "what": "one periodic stack of amorphous Sc₀.₉Ta₀.₁O₁.₃₇N₀.₁₅ and monolayer WSe₂, with two interfaces", "formula": "Sc45Ta5W12H8N8O72Se24", "method": "A stack is periodic, with one perfect trigonal prismatic sheet of 12 formula units between the two faces of a film of the insulator. The film was melted and quenched alone by the learned potential PET-MAD, with every mass set to 25 u, and four hydrogens on each face, which extra anions balance (two H₂O in an oxide). Restraints kept it within 21 Å, the anions apart, and each hydrogen on an anion near its face. That potential, with D3's dispersion, laid the sheet on the film and set the stack's height. Then r²SCAN+rVV10 relaxed its atoms for up to about eight steps at Γ, and r²SCAN at one other k-point lined up the sheet and the film's middle by the potentials at their atoms. The insulator's edges are medians over 6 cells of the glass alone, which PET-MAD quenched and r²SCAN relaxed. They are from PBE0 with 1/ε∞ of exact exchange, in one snapshot of PET-MAD's zero-point and 300 K vibrations. The sheet is cut from the 2H crystal, as r²SCAN+rVV10 relaxes that. Its edges are the free sheet's in HSE06, each moved as spin–orbit coupling moves r²SCAN's. The code is our DFT code, but for the crystal, the spin–orbit shifts and the glass's ε∞, which are VASP's.", "check_against_measurements": {"summary": "This method failed its check, against 20 barriers for holes by photoemission on MoS₂ and WS₂ of one or more layers. A change of insulator was 1.31 eV off (root mean square), where 0.5 was allowed and predicting no change gives 1.28. The values were 1.0 eV off, and the worst, one each of TiO₂ and ZnO, 2.5 eV. Three changes of channel on silica were 0.95 eV off, against 0.57. Six conduction edges by internal photoemission were from 0.4 eV too low to 1.4 eV too high. These figures are from before hydrogen was tethered to the anions in the melt. The channel's gap, which the barrier for electrons subtracts, is unchecked, as are the density, the permittivity and the bonds.", "properties": {}}, "caveats": ["The barriers rest on the dipoles of the film's faces, which the potential and the assumed amount of hydrogen set, and the standard errors leave that out. The potential feels no long-range field, and nothing keeps a film unpolarised. So a stack's barriers are for the film's middle, between faces whose own can differ by 2 eV. An insulator that is grown on a sheet may meet it quite differently, and its screening of the sheet's gap isn't included.", "A stack has a gap if r²SCAN gives it over 0.3 eV at its one k-point. The others are averaged in, and the mean is unsound if they are the majority.", "By our own rule, a cell is partly crystallised if its cations' strongest Bragg peak is over half a perfect crystal's. Glassy ones have 0.15 to 0.4 of it, and some lie between.", "The hybrid's gaps of these glasses can miss those of real films by about 2 eV either way. Silica's is 9.9 eV against a measured 8.9 (Afanas'ev and Stesmans, 2000).", "The quick quench leaves defects in some films, such as molecules of water, or silicon with under four anions."], "this_stack": {"electron_barrier_ev": 1.326, "hole_barrier_ev": 1.759, "r2scan_gap_at_one_k_point_ev": 2.241}, "mean_of_all_stacks": {"electron_barrier_ev": 1.68, "hole_barrier_ev": 1.401, "percent_with_a_gap": 100.0}, "partly_crystallised": false, "strongest_bragg_peak_of_the_cations": 0.305, "closest_pair_across_without_hydrogen": {"atoms": "Se–O", "angstrom": 2.97}, "hydrogens_on_no_anion": 0, "oxygens_with_two_or_more_hydrogens": 0, "quench_ps": 13.8, "structure_from_learned_potential": {"lattice_angstrom": [[11.424, 0.0, 0.0], [-5.712, 9.894, 0.0], [0.0, 0.0, 23.36]], "sites_fractional": [["W", 0.1595, 0.6701, 0.0688], ["Se", 0.8258, 0.3367, 0.9999], ["Se", 0.829, 0.3387, 0.1434], ["W", 0.3293, 0.0066, 0.0719], ["Se", 0.9921, 0.6713, 0.9993], ["Se", 0.9962, 0.672, 0.1417], ["W", 0.163, 0.1723, 0.0727], ["Se", 0.8288, 0.8388, 0.0005], ["Se", 0.8284, 0.8379, 0.1434], ["W", 0.328, 0.5046, 0.0706], ["Se", 0.9958, 0.171, 0.0021], ["Se", 0.995, 0.173, 0.143], ["W", 0.4957, 0.8371, 0.0707], ["Se", 0.1608, 0.5032, 0.9983], ["Se", 0.1597, 0.5057, 0.1398], ["W", 0.4954, 0.3381, 0.0727], ["Se", 0.1631, 0.0069, 0.0014], ["Se", 0.1615, 0.0042, 0.1436], ["W", 0.6619, 0.6717, 0.0717], ["Se", 0.3292, 0.3369, 0.0007], ["Se", 0.3284, 0.3401, 0.1433], ["W", 0.8281, 0.0042, 0.0725], ["Se", 0.496, 0.671, 0.9995], ["Se", 0.4937, 0.6704, 0.1423], ["W", 0.6616, 0.172, 0.0726], ["Se", 0.3298, 0.8414, 0.9999], ["Se", 0.3262, 0.8341, 0.1397], ["W", 0.8279, 0.5041, 0.0715], ["Se", 0.4965, 0.1732, 0.0014], ["Se", 0.4946, 0.1708, 0.1442], ["W", 0.995, 0.8388, 0.0716], ["Se", 0.6609, 0.5039, 0.0008], ["Se", 0.6628, 0.5058, 0.1434], ["W", 0.9933, 0.3385, 0.0707], ["Se", 0.6631, 0.0062, 0.0013], ["Se", 0.6598, 0.0028, 0.143], ["O", 0.69, 0.0848, 0.2825], ["O", 0.4014, 0.0695, 0.8808], ["Sc", 0.5015, 0.0247, 0.3072], ["Sc", 0.4678, 0.9557, 0.8538], ["O", 0.4724, 0.7775, 0.4368], ["Sc", 0.0281, 0.7229, 0.3337], ["Sc", 0.3628, 0.809, 0.6108], ["O", 0.2266, 0.2301, 0.2931], ["N", 0.8742, 0.9936, 0.7613], ["Sc", 0.2093, 0.2692, 0.4467], ["O", 0.2128, 0.6111, 0.6001], ["N", 0.7306, 0.6835, 0.7111], ["O", 0.4422, 0.1545, 0.2963], ["O", 0.3879, 0.2117, 0.6057], ["O", 0.346, 0.3877, 0.385], ["Sc", 0.1273, 0.5177, 0.3963], ["Ta", 0.2565, 0.407, 0.309], ["Sc", 0.5459, 0.1619, 0.6051], ["O", 0.5203, 0.7814, 0.5798], ["O", 0.6566, 0.8655, 0.6811], ["Sc", 0.0701, 0.1451, 0.5798], ["Sc", 0.2017, 0.838, 0.7238], ["N", 0.3764, 0.3014, 0.4935], ["N", 0.1179, 0.7838, 0.6406], ["Ta", 0.6541, 0.2717, 0.7665], ["Sc", 0.2867, 0.6992, 0.2863], ["N", 0.7858, 0.4553, 0.7398], ["O", 0.7737, 0.8023, 0.6017], ["Sc", 0.0818, 0.9496, 0.468], ["O", 0.335, 0.8894, 0.2594], ["O", 0.381, 0.5888, 0.6865], ["Sc", 0.5801, 0.6707, 0.6443], ["Sc", 0.701, 0.4663, 0.6649], ["O", 0.5566, 0.5719, 0.5378], ["O", 0.1854, 0.1067, 0.3982], ["O", 0.2272, 0.2911, 0.685], ["O", 0.1954, 0.6564, 0.4701], ["O", 0.9003, 0.1433, 0.6072], ["Sc", 0.5371, 0.455, 0.4519], ["O", 0.8538, 0.6124, 0.6175], ["Sc", 0.8004, 0.744, 0.3973], ["O", 0.3299, 0.7377, 0.8697], ["O", 0.9569, 0.5796, 0.8286], ["O", 0.026, 0.1143, 0.4911], ["O", 0.4872, 0.2832, 0.7798], ["N", 0.0046, 0.4493, 0.6694], ["O", 0.74, 0.3371, 0.6032], ["O", 0.6936, 0.9914, 0.5056], ["Sc", 0.3631, 0.1136, 0.5125], ["O", 0.7874, 0.8228, 0.4809], ["Ta", 0.0223, 0.5908, 0.6169], ["O", 0.2566, 0.9441, 0.4661], ["O", 0.7921, 0.2955, 0.8209], ["Sc", 0.3357, 0.0919, 0.8069], ["Sc", 0.0745, 0.1506, 0.7331], ["Sc", 0.3328, 0.8393, 0.4254], ["Sc", 0.8461, 0.1488, 0.8085], ["O", 0.5523, 0.8189, 0.7814], ["O", 0.2888, 0.0523, 0.7061], ["O", 0.5236, 0.4608, 0.6477], ["O", 0.8903, 0.943, 0.3818], ["Sc", 0.2168, 0.9964, 0.6219], ["O", 0.5975, 0.6387, 0.4233], ["Sc", 0.7946, 0.6913, 0.5398], ["O", 0.4847, 0.0247, 0.3966], ["N", 0.9774, 0.5075, 0.5393], ["O", 0.9959, 0.7847, 0.4143], ["O", 0.9625, 0.5353, 0.402], ["O", 0.3729, 0.9807, 0.5803], ["O", 0.2756, 0.8858, 0.8038], ["O", 0.0703, 0.8528, 0.8772], ["Sc", 0.1416, 0.7209, 0.8456], ["Sc", 0.5781, 0.7558, 0.4964], ["Sc", 0.4963, 0.6753, 0.3626], ["O", 0.4674, 0.5153, 0.2965], ["N", 0.3801, 0.8402, 0.6955], ["Sc", 0.9228, 0.8038, 0.6636], ["O", 0.6343, 0.0603, 0.6309], ["Sc", 0.056, 0.0412, 0.3231], ["Sc", 0.0176, 0.6598, 0.4741], ["O", 0.5024, 0.8239, 0.3135], ["Sc", 0.3606, 0.6949, 0.7499], ["O", 0.1725, 0.0518, 0.5463], ["O", 0.7868, 0.7625, 0.8245], ["O", 0.0023, 0.7985, 0.7475], ["O", 0.674, 0.0247, 0.8632], ["Sc", 0.8704, 0.2215, 0.319], ["O", 0.0761, 0.6141, 0.2743], ["O", 0.0747, 0.3513, 0.339], ["Sc", 0.1524, 0.5004, 0.5252], ["O", 0.046, 0.0134, 0.6486], ["Sc", 0.7701, 0.3789, 0.5174], ["O", 0.9165, 0.082, 0.2879], ["Sc", 0.8436, 0.638, 0.7828], ["O", 0.9898, 0.7828, 0.5254], ["Sc", 0.577, 0.9793, 0.7144], ["Sc", 0.8342, 0.2525, 0.6495], ["O", 0.2607, 0.5148, 0.2488], ["Sc", 0.6382, 0.1028, 0.4488], ["O", 0.156, 0.097, 0.7963], ["Sc", 0.7174, 0.9564, 0.5967], ["Sc", 0.3769, 0.2274, 0.35], ["O", 0.5751, 0.2532, 0.6851], ["O", 0.7525, 0.177, 0.7269], ["O", 0.5743, 0.1898, 0.5162], ["Sc", 0.9708, 0.4502, 0.7671], ["O", 0.7727, 0.0885, 0.3898], ["O", 0.2979, 0.5797, 0.3534], ["O", 0.1634, 0.6301, 0.7659], ["O", 0.5266, 0.0709, 0.7812], ["O", 0.0571, 0.8843, 0.2951], ["O", 0.0197, 0.2887, 0.7675], ["O", 0.2114, 0.7464, 0.3604], ["O", 0.9364, 0.0753, 0.8706], ["Ta", 0.7173, 0.8181, 0.7591], ["O", 0.7537, 0.5289, 0.4788], ["O", 0.2055, 0.3673, 0.577], ["Ta", 0.7683, 0.4267, 0.3774], ["O", 0.7963, 0.3504, 0.3152], ["Sc", 0.9811, 0.9441, 0.8287], ["O", 0.7706, 0.3032, 0.4391], ["Sc", 0.4025, 0.389, 0.5719], ["Sc", 0.8492, 0.0179, 0.4525], ["O", 0.6962, 0.751, 0.3202], ["O", 0.8085, 0.5989, 0.3462], ["Sc", 0.1997, 0.4486, 0.6582], ["Sc", 0.7308, 0.9473, 0.3161], ["O", 0.5763, 0.3553, 0.3891], ["O", 0.1356, 0.3965, 0.4558], ["Sc", 0.3965, 0.2612, 0.6945], ["H", 0.4827, 0.549, 0.2577], ["H", 0.2679, 0.9174, 0.257], ["H", 0.0229, 0.5534, 0.2443], ["H", 0.6867, 0.6762, 0.2975], ["H", 0.708, 0.9825, 0.8888], ["H", 0.3497, 0.6895, 0.8984], ["H", 0.1361, 0.916, 0.9042], ["H", 0.9773, 0.1212, 0.9061]]}, "structure_after_r2scan": {"lattice_angstrom": [[11.424, 0.0, 0.0], [-5.712, 9.894, 0.0], [0.0, 0.0, 23.36]], "sites_fractional": [["W", 0.0743, 0.6736, 0.0689], ["Se", 0.7414, 0.3408, 0.9983], ["Se", 0.7424, 0.3402, 0.1419], ["W", 0.2431, 0.009, 0.0696], ["Se", 0.9074, 0.6738, 0.9981], ["Se", 0.91, 0.6741, 0.1419], ["W", 0.0754, 0.1742, 0.0704], ["Se", 0.7425, 0.8408, 0.9991], ["Se", 0.7436, 0.8421, 0.1426], ["W", 0.2423, 0.5065, 0.0705], ["Se", 0.9079, 0.1741, 0.999], ["Se", 0.9087, 0.1749, 0.1419], ["W", 0.4087, 0.8412, 0.07], ["Se", 0.0762, 0.5069, 0.9979], ["Se", 0.0749, 0.5072, 0.1406], ["W", 0.4092, 0.3403, 0.0709], ["Se", 0.0753, 0.0079, 0.9989], ["Se", 0.0766, 0.008, 0.1419], ["W", 0.5772, 0.6747, 0.0712], ["Se", 0.243, 0.3404, 0.9989], ["Se", 0.2417, 0.3396, 0.1418], ["W", 0.7417, 0.0074, 0.0705], ["Se", 0.4106, 0.6732, 0.0003], ["Se", 0.4088, 0.6753, 0.1419], ["W", 0.5749, 0.1743, 0.0701], ["Se", 0.243, 0.8414, 0.9982], ["Se", 0.2396, 0.8399, 0.14], ["W", 0.7428, 0.5075, 0.0705], ["Se", 0.4098, 0.1762, 0.9984], ["Se", 0.4087, 0.1733, 0.1424], ["W", 0.9094, 0.8407, 0.0704], ["Se", 0.576, 0.5077, 0.9994], ["Se", 0.5763, 0.5072, 0.1426], ["W", 0.908, 0.3406, 0.0697], ["Se", 0.5749, 0.0074, 0.9986], ["Se", 0.5744, 0.0072, 0.1418], ["O", 0.7062, 0.0877, 0.2817], ["O", 0.422, 0.0637, 0.8814], ["Sc", 0.5138, 0.0232, 0.3052], ["Sc", 0.4952, 0.9548, 0.8539], ["O", 0.5059, 0.7847, 0.4341], ["Sc", 0.0483, 0.7199, 0.3348], ["Sc", 0.3787, 0.8064, 0.6104], ["O", 0.2471, 0.2275, 0.2951], ["N", 0.8994, 0.9946, 0.7611], ["Sc", 0.2331, 0.268, 0.4475], ["O", 0.2343, 0.6049, 0.6023], ["N", 0.7509, 0.6864, 0.712], ["O", 0.4627, 0.1563, 0.2947], ["O", 0.4091, 0.209, 0.6066], ["O", 0.3674, 0.3871, 0.3853], ["Sc", 0.1457, 0.5115, 0.3986], ["Ta", 0.2743, 0.4033, 0.3096], ["Sc", 0.567, 0.1625, 0.6018], ["O", 0.5395, 0.7805, 0.5807], ["O", 0.6783, 0.868, 0.6823], ["Sc", 0.0916, 0.1448, 0.5793], ["Sc", 0.2252, 0.8415, 0.7227], ["N", 0.398, 0.297, 0.4941], ["N", 0.1478, 0.7842, 0.6374], ["Ta", 0.6787, 0.2732, 0.7658], ["Sc", 0.3025, 0.6923, 0.286], ["N", 0.808, 0.457, 0.7391], ["O", 0.7918, 0.7995, 0.6021], ["Sc", 0.0927, 0.95, 0.4645], ["O", 0.3498, 0.882, 0.2578], ["O", 0.4035, 0.5863, 0.6882], ["Sc", 0.5984, 0.6686, 0.6461], ["Sc", 0.7239, 0.4635, 0.6633], ["O", 0.5719, 0.5691, 0.5377], ["O", 0.2221, 0.1064, 0.4019], ["O", 0.2524, 0.2899, 0.6854], ["O", 0.233, 0.6515, 0.4703], ["O", 0.9216, 0.1408, 0.6081], ["Sc", 0.561, 0.4525, 0.454], ["O", 0.8785, 0.6142, 0.6183], ["Sc", 0.8242, 0.7448, 0.4001], ["O", 0.3518, 0.744, 0.8729], ["O", 0.9804, 0.5845, 0.8281], ["O", 0.046, 0.1151, 0.4924], ["O", 0.5114, 0.2836, 0.7792], ["N", 0.0239, 0.4472, 0.6694], ["O", 0.763, 0.3385, 0.601], ["O", 0.7129, 0.9916, 0.5072], ["Sc", 0.3788, 0.1003, 0.5065], ["O", 0.8031, 0.8197, 0.4822], ["Ta", 0.0457, 0.5906, 0.6169], ["O", 0.2572, 0.9105, 0.4684], ["O", 0.8176, 0.2989, 0.8202], ["Sc", 0.3616, 0.0913, 0.8068], ["Sc", 0.0974, 0.1452, 0.7318], ["Sc", 0.3579, 0.8347, 0.4236], ["Sc", 0.8731, 0.1543, 0.8078], ["O", 0.5735, 0.8235, 0.7826], ["O", 0.3119, 0.0519, 0.7051], ["O", 0.5478, 0.46, 0.6474], ["O", 0.9445, 0.951, 0.3938], ["Sc", 0.2404, 0.9971, 0.6193], ["O", 0.6181, 0.6345, 0.4233], ["Sc", 0.8151, 0.6868, 0.5407], ["O", 0.4988, 0.027, 0.3967], ["N", 0.0064, 0.5166, 0.5383], ["O", 0.0145, 0.7777, 0.4156], ["O", 0.9863, 0.5388, 0.4076], ["O", 0.3958, 0.9814, 0.5772], ["O", 0.3007, 0.886, 0.802], ["O", 0.1021, 0.8595, 0.8772], ["Sc", 0.1663, 0.7232, 0.845], ["Sc", 0.5978, 0.7524, 0.4976], ["Sc", 0.5167, 0.6714, 0.3634], ["O", 0.4859, 0.5158, 0.2966], ["N", 0.4023, 0.8396, 0.6945], ["Sc", 0.942, 0.8045, 0.6633], ["O", 0.6561, 0.0625, 0.6307], ["Sc", 0.0798, 0.0403, 0.3253], ["Sc", 0.0709, 0.6863, 0.476], ["O", 0.5179, 0.8196, 0.3122], ["Sc", 0.3842, 0.6962, 0.7499], ["O", 0.1964, 0.0517, 0.5432], ["O", 0.813, 0.7681, 0.8251], ["O", 0.0242, 0.7941, 0.7439], ["O", 0.7031, 0.0292, 0.864], ["Sc", 0.8896, 0.215, 0.3227], ["O", 0.0926, 0.6081, 0.2769], ["O", 0.0934, 0.3434, 0.3424], ["Sc", 0.177, 0.4976, 0.5266], ["O", 0.0701, 0.0134, 0.6479], ["Sc", 0.8005, 0.3813, 0.5157], ["O", 0.9308, 0.0719, 0.293], ["Sc", 0.8657, 0.6406, 0.7827], ["O", 0.0072, 0.7858, 0.5258], ["Sc", 0.5966, 0.9813, 0.7138], ["Sc", 0.8534, 0.2498, 0.6494], ["O", 0.2683, 0.5055, 0.2492], ["Sc", 0.6562, 0.0987, 0.4485], ["O", 0.1786, 0.0934, 0.7962], ["Sc", 0.7359, 0.9541, 0.5976], ["Sc", 0.4037, 0.2295, 0.3515], ["O", 0.6001, 0.2515, 0.6843], ["O", 0.775, 0.1768, 0.7276], ["O", 0.5937, 0.1872, 0.5133], ["Sc", 0.9953, 0.4542, 0.7663], ["O", 0.7845, 0.0712, 0.3886], ["O", 0.3166, 0.5763, 0.354], ["O", 0.1876, 0.6281, 0.7667], ["O", 0.5487, 0.0724, 0.7818], ["O", 0.0826, 0.8843, 0.2976], ["O", 0.0439, 0.2891, 0.7653], ["O", 0.2315, 0.7431, 0.3609], ["O", 0.9669, 0.0856, 0.8714], ["Ta", 0.7398, 0.8221, 0.7601], ["O", 0.7652, 0.5205, 0.481], ["O", 0.2263, 0.3629, 0.5783], ["Ta", 0.7951, 0.4288, 0.3796], ["O", 0.8261, 0.3533, 0.3181], ["Sc", 0.0047, 0.9479, 0.8316], ["O", 0.7973, 0.2975, 0.4387], ["Sc", 0.4218, 0.3842, 0.5725], ["Sc", 0.8681, 0.0171, 0.4546], ["O", 0.7243, 0.759, 0.3239], ["O", 0.8293, 0.5985, 0.3477], ["Sc", 0.2201, 0.4455, 0.6605], ["Sc", 0.7347, 0.9436, 0.3107], ["O", 0.6011, 0.3521, 0.3904], ["O", 0.1523, 0.3891, 0.4578], ["Sc", 0.4206, 0.2609, 0.6945], ["H", 0.5026, 0.5459, 0.2573], ["H", 0.2787, 0.9051, 0.2572], ["H", 0.0399, 0.5419, 0.2483], ["H", 0.7183, 0.6834, 0.3027], ["H", 0.7406, 0.9924, 0.8907], ["H", 0.371, 0.6941, 0.9011], ["H", 0.1849, 0.9305, 0.8946], ["H", 0.0206, 0.1423, 0.9026]]}, "definitions": "The barrier for holes is the channel's valence edge less the insulator's, and that for electrons is the insulator's conduction edge less the channel's. By our own rule, the glass's valence edge passes over one filled level for every 20 anions, which in oxides usually puts it 0.2 to 0.7 eV under the highest, and with nitrogen can put it further. Its conduction edge passes over up to as many empty levels that are spread over fewer than ten atoms.", "run_times": ["r²SCAN and HSE06 on the channel in our DFT code, 2 runs (3 to 12 atoms): 24 to 45 s each on 16 vCPUs (AMD EPYC, Intel Xeon).", "melt, quench and vibrations of the glass with PET-MAD, 6 runs (106 atoms): 2,129 to 2,845 s each on 4 vCPUs (AMD EPYC).", "r²SCAN relaxation of the glass in our DFT code, 6 runs (106 atoms): 129 to 452 s each on 16 vCPUs (AMD EPYC).", "levels of the glass in our DFT code, once with HSE06 and twice with dielectric-dependent PBE0, 6 runs (106 atoms): 219 to 296 s each on 16 vCPUs (AMD EPYC).", "melt and quench of the film with PET-MAD, 16 runs (138 atoms): 1,621 to 3,573 s each on 4 vCPUs (AMD EPYC).", "relaxation of the sheet on the film with PET-MAD and D3, 16 runs (174 atoms): 411 to 830 s each on 4 vCPUs (AMD EPYC).", "r²SCAN+rVV10 relaxation of the stack in our DFT code, 16 runs (174 atoms): 95 to 420 s each on 16 vCPUs (AMD EPYC, Intel Xeon)."]}